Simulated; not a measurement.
{"formula": "YFe2AsN", "space_group": "Cmcm", "property": "relaxed structure and formation energy", "method": {"name": "r²SCAN", "program": "dft", "known_error": "On magnetic metals in our tests, it missed measured formation enthalpies by 0.08 eV per atom and volumes by 2% on average. Its competing phases and elements may have used any of our builds. Put on one zero, their energies agreed within 0.13 meV per atom in nine of ten, but about one magnetic run in fifty ended in another state."}, "notes": ["A learned potential took the relaxation's first steps, and DFT finished it. No distortion of lower symmetry was looked for, except any that an order of spins or orbitals brings, so the crystal may be unstable against one.", "The hull is built from a list of measured and predicted phases of these elements, in the same method. Most of those were relaxed by a learned potential and then loosely by DFT, which in a few left the potential's cell as it was.", "In our tests the cohesive energies of 22 transition metals missed by 0.4 eV per atom on average, and a compound carries its elements' errors in proportion.", "The states at the Fermi level are averaged over about 0.1 eV.", "Our list of phases has no other structure of this formula, so none was compared.", "r²SCAN can give a metal moments that are too large, or that the real one lacks, and can choose the wrong order."], "structure": {"cell": {"a": 3.539, "b": 11.036, "c": 7.206}, "sites": [["Y", "4c", 0, 0.4657, 0.25], ["Fe", "8f", 0, 0.168, 0.044], ["As", "4c", 0, 0.7349, 0.25], ["N", "4a", 0, 0, 0]], "relaxed_in": "r²SCAN", "before_relaxation": {"source": "a calculated one, made by putting other elements into a structure from the Materials Project or the Crystallography Open Database and relaxing it with the learned potential PET-OMat", "space_group": "Cmcm", "cell": {"a": 3.665, "b": 10.7, "c": 6.842}, "sites": [["Y", "4c", 0, 0.4573, 0.25], ["Fe", "8f", 0, 0.1607, 0.0528], ["As", "4c", 0, 0.7316, 0.25], ["N", "4a", 0, 0, 0]]}}, "values": {"formation_energy_eV_per_atom": -0.803, "energy_above_hull_meV_per_atom": 27, "cohesive_energy_eV_per_atom": 5.02, "band_gap_eV": 0.0, "states_at_fermi_level_per_eV_per_atom": 0.27, "unenhanced_sommerfeld_coefficient_mJ_per_K2_per_mol_of_atoms": 0.63, "density_g_per_cm3": 6.83, "volume_Å3_per_atom": 14.07, "magnetic_order": "antiferromagnetic", "kind_of_order_is_decided_in_this_method": true, "net_moment_μB_per_formula_unit": 0.0, "dimensions_of_bonding": 3, "is_polar": false, "nearest_neighbours_Å": {"Fe–N": 1.88, "Fe–As": 2.37, "Y–N": 2.55}, "neighbours": {"Y": "4 N at 2.55 Å, 3 As (1 at 2.97 and 2 at 3.10 Å), 8 Fe (4 at 3.13 and 4 at 3.21 Å) and 4 Y (2 at 3.54 and 2 at 3.68 Å) [2 more Fe at 3.60 Å]", "Fe": "1 N at 1.88 Å, 3 As (1 at 2.37 and 2 at 2.42 Å), 2 Fe at 2.61 Å and 4 Y (2 at 3.13 and 2 at 3.21 Å) [FeNAs₃ tetrahedron, angles 94 to 114°; 1 more Fe at 2.97 Å]", "As": "6 Fe (2 at 2.37 and 4 at 2.42 Å) and 3 Y (1 at 2.97 and 2 at 3.10 Å)", "N": "2 Fe at 1.88 Å (180° apart) and 4 Y at 2.55 Å"}, "lowest_mixture_of_other_formulas": [{"formula": "YN", "space_group": "Fm-3m", "share_of_atoms": 0.4, "formation_energy_eV_per_atom": -1.959, "structure_is_from": "the Materials Project"}, {"formula": "FeAs", "space_group": "Pnma", "share_of_atoms": 0.369, "formation_energy_eV_per_atom": -0.105, "structure_is_from": "the Materials Project"}, {"formula": "Fe14As", "space_group": "P-1", "share_of_atoms": 0.231, "formation_energy_eV_per_atom": -0.029, "structure_is_from": "our own calculations"}], "energy_above_that_mixture_meV_per_atom": 27}, "notes_on_the_results": {"notes": ["Through its 3 As and 4 N, Y shares faces with 2 Y, edges with 2 Y and 10 Fe, and corners with 8 Y and 6 Fe. Through its 3 As and 1 N, Fe shares edges with 5 Y and 3 Fe, and corners with 3 Y and 10 Fe (Fe–As/N–Fe 94 to 180°).", "The formation energy is relative to hcp Y (ferromagnetic in r²SCAN, unlike the real metal; the moments lower that metal by about 40 meV per Y atom), ferromagnetic bcc Fe, black As (not its usual form) and N₂ molecules.", "It has no gap, as the valence and conduction bands overlap, by at least 0.38 eV."]}, "run_times": {"relaxation_and_ground_state": ["r²SCAN single point, 5 runs (10 atoms): from 12 s (80 k-points, spin-polarised) to 31 s (324 k-points, spin-polarised, light settings) on 4 vCPUs (AMD EPYC), summing to 1.8 min.", "r²SCAN single point, 13 runs (spin-polarised): from 6 s (10 atoms, 400 k-points, light settings) to 33 s (20 atoms, 300 k-points) on 16 vCPUs (AMD EPYC), summing to 3.9 min.", "r²SCAN relaxation, 6 runs (spin-polarised): from 26 s (10 atoms, 300 k-points, 9 steps) to 59 s (10 atoms, 288 k-points, 8 steps) on 16 vCPUs (AMD EPYC), summing to 3.7 min.", "r²SCAN single point with band energies, 3 runs (20 atoms, 300 k-points, spin-polarised): from 37 s (bands at 26 k-points) to 74 s (bands at 174 k-points) on 16 vCPUs (AMD EPYC), summing to 2.5 min.", "Together these used 2.8 vCPU-hours."]}}